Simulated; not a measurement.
{"formula": "C10H8Ag3ClN2O4S2", "space_group": "C2/c", "property": "relaxed structure and formation energy", "method": {"name": "r²SCAN+rVV10", "program": "dft", "known_error": "On molecular and organic crystals with hydrogen in our tests, none with a Hubbard U, it put 14 formation energies 0.1 eV per atom below their measured enthalpies, and made volumes 5% too small, on average. Its competing phases and elements may have used any of our builds. Put on one zero, their energies agreed within 0.13 meV per atom in nine of ten, but about one magnetic run in fifty ended in another state."}, "notes": ["The hull is built from a list of measured and predicted phases of these elements, in the same method. Most of those were relaxed by a learned potential and then loosely by DFT, which in a few left the potential's cell as it was.", "In our tests the cohesive energies of 22 transition metals missed by 0.4 eV per atom on average, and a compound carries its elements' errors in proportion.", "The formation energy leaves out zero-point energy, which matters with so much hydrogen.", "An organic compound can lie far above the hull and still keep, since its bonds change only over high barriers.", "The groups are judged by their atoms' distances, and leave out bonds to metals.", "A label such as Ag1 counts that element's sites, in the structure's order.", "The formation energy is relative to fcc Ag, graphite, O₂ molecules, N₂ molecules, H₂ molecules, orthorhombic S₈ and Cl₂ molecules.", "Our list of phases has no other structure of this formula, so none was compared.", "r²SCAN+rVV10 puts Cu's and Ag's filled d levels too high, so such a compound's gap is typically 0.6 to 1.1 eV too narrow, and can close."], "structure": {"cell": {"a": 9.81, "b": 23.28, "c": 6.771, "beta": 113.69}, "sites": [["Ag", "4e", 0, 0.0551, 0.25], ["Ag", "8f", 0.123, 0.4674, 0.1436], ["C", "8f", -0.0044, 0.2835, 0.5178], ["C", "8f", 0.0748, 0.3361, 0.0404], ["C", "8f", 0.1497, 0.3843, 0.5637], ["C", "8f", 0.1504, 0.2825, 0.6103], ["C", "8f", 0.2291, 0.3332, 0.6348], ["O", "8f", 0.0557, 0.1481, 0.6236], ["O", "8f", 0.1197, 0.0761, 0.8944], ["N", "8f", 0.0002, 0.3855, 0.4829], ["H", "8f", 0.0675, 0.2443, 1.0006], ["H", "8f", 0.1503, 0.166, 0.2958], ["H", "8f", 0.1951, 0.3401, 0.1078], ["H", "8f", 0.2082, 0.2421, 0.6621], ["S", "8f", 0.2383, 0.4493, 0.5556], ["Cl", "4e", 0, 0.8879, 0.25]], "relaxed_in": "r²SCAN+rVV10", "before_relaxation": {"source": "a measured one from the Crystallography Open Database", "space_group": "C2/c", "cell": {"a": 10.059, "b": 23.506, "c": 7.228, "beta": 116.63}, "sites": [["Ag", "4e", 0, 0.0488, 0.25], ["Ag", "8f", 0.1285, 0.4666, 0.1524], ["C", "8f", 0.0103, 0.286, 0.533], ["C", "8f", 0.0652, 0.3365, 0.0313], ["C", "8f", 0.1535, 0.3871, 0.5605], ["C", "8f", 0.1644, 0.2868, 0.6189], ["C", "8f", 0.2366, 0.3376, 0.6328], ["O", "8f", 0.061, 0.1471, 0.6463], ["O", "8f", 0.115, 0.078, 0.8976], ["N", "8f", 0.0049, 0.387, 0.4815], ["H", "8f", 0.0406, 0.252, 0.9807], ["H", "8f", 0.1602, 0.1612, 0.3101], ["H", "8f", 0.1683, 0.3362, 0.0857], ["H", "8f", 0.2185, 0.2534, 0.6667], ["S", "8f", 0.2353, 0.4528, 0.5484], ["Cl", "4e", 0, 0.8874, 0.25]]}}, "values": {"formation_energy_eV_per_atom": -0.019, "energy_above_hull_meV_per_atom": 508, "cohesive_energy_eV_per_atom": 4.48, "band_gap_eV": 2.29, "gap_is_direct": false, "least_direct_gap_eV": 2.37, "density_g_per_cm3": 3.02, "volume_Å3_per_atom": 11.8, "magnetic_order": "none", "covalent_groups_of_non_metals_per_formula_unit": {"C5H4NS": 2, "ClO4": 1}, "dimensions_of_bonding": 2, "is_polar": false, "nearest_neighbours_Å": {"C–H": 1.08, "C–N": 1.34, "O–Cl": 1.45, "C–S": 1.76, "Ag–N": 2.24, "Ag–S": 2.37}, "neighbours": {"Ag1": "2 S at 2.37 Å (175° apart)", "Ag2": "1 N at 2.24 Å, 2 S at 2.44 and 2.59 Å, 1 O at 2.83 Å and 1 Ag at 2.85 Å [AgNS₂O, all to one side, with angles of 75 to 145°; 1 more S at 3.27 Å]", "C1, C4 and C5": "1 H at 1.08 Å and 2 C at 1.38 to 1.40 Å (C–C–C 118 to 120°)", "C2": "1 H at 1.08 Å, 1 N at 1.34 Å and 1 C at 1.38 Å (N–C–C 123°)", "C3": "1 N at 1.34 Å, 1 C at 1.40 Å (N–C–C 122°) and 1 S at 1.76 Å", "O1": "1 Cl at 1.45 Å", "O2": "1 Cl at 1.45 Å and 1 Ag at 2.83 Å (Cl–O–Ag 131°)", "N": "2 C at 1.34 Å (119° apart) and 1 Ag at 2.24 Å", "H1, H2, H3 and H4": "1 C at 1.08 Å", "S": "1 C at 1.76 Å and 3 Ag (1 at 2.37, 1 at 2.44 and 1 at 2.59 Å)", "Cl": "4 O at 1.45 Å"}, "shortest_distances_of_other_pairs_Å": {"Ag–C": 3.13}, "lowest_mixture_of_other_formulas": [{"formula": "C", "share_of_atoms": 0.275}, {"formula": "NH4HCO3", "space_group": "Pccn", "share_of_atoms": 0.25, "formation_energy_eV_per_atom": -0.965, "structure_is_from": "the Materials Project"}, {"formula": "NH4Cl", "space_group": "P-43m", "share_of_atoms": 0.2, "formation_energy_eV_per_atom": -0.706, "structure_is_from": "the Materials Project"}, {"formula": "Ag2S", "space_group": "P2_1/c", "share_of_atoms": 0.133, "formation_energy_eV_per_atom": -0.107, "structure_is_from": "the Materials Project"}, {"formula": "CO2", "space_group": "Pa-3", "share_of_atoms": 0.075, "formation_energy_eV_per_atom": -1.384, "structure_is_from": "the Materials Project"}, {"formula": "AgS2", "space_group": "Pa-3", "share_of_atoms": 0.033, "formation_energy_eV_per_atom": -0.093, "structure_is_by_analogy": true}, {"formula": "C3H3O3N3", "space_group": "C2/c", "share_of_atoms": 0.033, "formation_energy_eV_per_atom": -0.711, "structure_is_from": "the Materials Project"}], "energy_above_that_mixture_meV_per_atom": 508}, "measured": ["Measured at an unlisted temperature: a = 10.059 Å, b = 23.506 Å, c = 7.228 Å and β = 116.63° (Chen et al., CrystEngComm, 2013; COD 7210848). The relaxed volume is 7.3% smaller. In the measured cell, the relaxed fractional coordinates put every atom but H within 0.17 Å of its measured place, and every H within 0.31 Å. A measured place of H is often rough, above all where it was found with X-rays, which hardly see H and put it too near the atom that it is bonded to. One Cl atom's 4 nearest O in the measured crystal lie at a mean of 1.42 Å, and in the relaxed one the same atoms lie at a mean of 1.45 Å. Either the calculation or the measurement may be at fault, since published coordinates are often much less sure than the cell."], "notes_on_the_results": {"notes": ["DFT reaches this structure both by itself and after a learned potential has taken the relaxation's first steps. No distortion of lower symmetry was looked for, except any that an order of spins or orbitals brings, so the crystal may be unstable against one.", "Its volume ends 7% smaller and its cell's c ends 6% shorter than in the measured structure from which it began. The calculation leaves out thermal and zero-point expansion.", "Through its 2 S, Ag1 shares corners with 4 Ag (Ag–S–Ag 114 to 121°). Through its 1 O, 1 N and 2 S, Ag2 shares corners with 4 Ag (Ag–S–Ag 95 to 121°) and 1 Cl. Through its 4 O, Cl shares corners with 2 Ag. That count leaves out C.", "The strongest bonds, judged by their lengths, form layers and separate ClO₄ groups, and the shortest contact between those is O–H at 2.41 Å. Between atoms other than H it is Ag–O at 2.83 Å.", "No moments survive from a start with parallel spins.", "The band gap is indirect, from the zone-boundary point k = (0.5, 0.5, 0) to a point near k = (0.25, 0, 0.3). The least direct gap lies at a point near k = (0.37, 0, 0.11). Here k is in the reciprocal axes of the conventional cell."]}, "run_times": {"relaxation_and_ground_state": ["The learned potential PET-MAD, first guess at the structure, which DFT may not use (60 atoms): 28 s on 4 vCPUs (AMD EPYC).", "r²SCAN+rVV10 single point, 2 runs (60 atoms, 12 k-points, spin-polarised): 16 to 18 s each on 16 vCPUs (AMD EPYC).", "r²SCAN+rVV10 relaxation, 4 runs (60 atoms): from 12 s (12 k-points, 2 steps) to 31 s (12 k-points, 11 steps) on 16 vCPUs (AMD EPYC), summing to 97 s.", "r²SCAN+rVV10 single point with band energies, 3 runs (60 atoms, 15 k-points): from 20 s (bands at 15 k-points) to 36 s (bands at 60 k-points) on 16 vCPUs (AMD EPYC), summing to 90 s.", "Together these used 61 vCPU-minutes."]}}